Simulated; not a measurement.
{"formula": "LaGaSe2", "space_group": "Pm", "property": "piezoelectric response", "method": {"name": "r²SCAN+rVV10, from the Berry phases and stresses of strained cells, the Born charges and the vibrations at Γ, at 0 K, with the response to a field in r²SCAN", "program": "dft", "known_error": "In our tests of r²SCAN on three crystals like wurtzite, d₃₃ was 2 to 20% from the measured one, and a soft crystal's coefficients, or those whose electrons' and atoms' parts largely cancel, can be much further off."}, "notes": ["The coefficients are the independent ones of one domain, in Voigt's notation, with x along a and y in the plane of a and b. e is for a held strain, and d for a free crystal. Both change sign in the inverted crystal."], "caution": "The crystal's structure or ground state is in some doubt; see the notes after the results.", "values": {"largest_longitudinal_e_C_per_m2": 0.55, "largest_longitudinal_d_pC_per_N": 7.9, "largest_shear_d_pC_per_N": 15.3, "size_of_hydrostatic_d_pC_per_N": 0.2, "largest_longitudinal_g_mV_m_per_N": 46.8, "largest_thickness_coupling_k2_percent": 1.2, "largest_shear_thickness_coupling_k2_percent": 3.3, "largest_clamped_film_e31f_C_per_m2": 0.77, "largest_harvesting_figure_GPa": 3.7, "e_C_per_m2": {"e11": 0.39, "e12": -0.58, "e13": 0.17, "e15": 0.0, "e24": -0.45, "e26": -0.3, "e31": -0.17, "e32": -0.11, "e33": 0.38, "e35": -0.03}, "d_pC_per_N": {"d11": 7.8, "d12": -10.0, "d13": 1.9, "d15": 0.9, "d24": -10.4, "d26": -5.5, "d31": -2.4, "d32": -1.4, "d33": 3.8, "d35": -0.6}, "elastic_constants_GPa": {"C11": 102, "C12": 47.5, "C13": 38.7, "C22": 103, "C23": 39.1, "C33": 138, "C44": 42.9, "C55": 36.7, "C66": 54.0, "C15": -5.1, "C25": -1.8, "C35": -6.6, "C46": -0.2}}, "structure": {"cell": {"a": 4.212, "b": 4.24, "c": 5.866, "beta": 110.11}, "sites": [["La", "1a", 0, 0, 0], ["Ga", "1b", 0.3267, 0.5, 0.4151], ["Se", "1a", 0.7149, 0, 0.4231], ["Se", "1b", 0.4369, 0.5, 0.8574]], "relaxed_in": "r²SCAN+rVV10", "starting_structure": "a calculated one from the Alexandria database"}, "ground_state": {"method": "r²SCAN+rVV10", "program": "dft", "energy_above_hull_meV_per_atom": 28, "magnetic_order": "none"}, "notes_on_the_results": {"notes": ["The longitudinal e is largest in size along (x, y, z) = (0.41, 0.84, 0.35), at −0.55 C/m². Of that, −0.78 comes from the electrons with the atoms held, and +0.23 from the atoms' shifts, to which the vibration at 95 cm⁻¹ (53% Se, 28% La and 19% Ga, by kinetic energy) gives +0.19.", "A plate's most nearly longitudinal thickness vibration has a coupling k² of up to 1.2%, with the plate's normal along (x, y, z) = (0.37, 0.85, 0.37). Along it, the static permittivity with the cell held is 24.4, and the stiffness against stretching is 117 GPa. A shear thickness vibration's k² is up to 3.3%, with the normal along (x, y, z) = (0.83, 0.51, 0.24). Its motion is along (x, y, z) = (−0.63, 0.78, −0.05), with an e of 0.44 C/m² in size and a stiffness at zero field of 31.5 GPa. The static permittivity along that normal is 20.3.", "In a film that its substrate holds in the plane, the transverse coefficient e₃₁,f, which is the charge on its faces for a stretch in the plane, is up to 0.77 C/m² in size, with the film's normal along a. With that normal, e₃₁,f is −0.77 C/m² for a stretch along (x, y, z) = (0.00, 1.00, 0.00), against +0.02 for one across that. Of the −0.77, −0.61 comes from the electrons with the atoms held, and −0.16 from the atoms' shifts, to which the vibration at 161 cm⁻¹ (55% Se, 30% La and 15% Ga, by kinetic energy) gives −0.13. The harvesting figure e₃₁,f²/ε is up to 3.7 GPa, with the normal along (x, y, z) = (1.00, 0.00, 0.06), where the film's relative permittivity is 18.1.", "In size, the largest longitudinal d is 7.9 pC/N, along (x, y, z) = (−1.00, 0.00, 0.07). The largest voltage coefficient g of a plate with electrodes on its faces, which is d over the free crystal's permittivity, both along its normal, is 46.8 mV m/N, along (x, y, z) = (−1.00, 0.00, 0.07). The largest shear coefficient of any cut is 15.3 pC/N in size, with the field along (x, y, z) = (0.83, 0.55, 0.11), and the shear in a plane that contains the field. The hydrostatic coefficient, which is the polarisation that an equal pressure on all sides gives, is 0.2 pC/N in size.", "The remaining notes are on the crystal's structure and ground state.", "At its size, the gap in r²SCAN+rVV10 is typically 20 to 40% too narrow, by our tests, and can be under half the real one."]}, "run_times": {"this_property": ["r²SCAN+rVV10 finite-difference Γ-point phonons with their ground state (4 atoms, 216 k-points): 2.0 min on 4 vCPUs (Intel Xeon).", "r²SCAN DFPT permittivity and Born charges with their ground state (4 atoms, 216 k-points, further k-points of its own for the field's response): 49 s on 4 vCPUs (AMD EPYC 9R45).", "r²SCAN+rVV10 single point with Berry-phase polarisation, 9 runs (4 atoms, 384 k-points): 11 to 36 s each on 4 vCPUs, summing to 3.8 min.", "Together these used 26 vCPU-minutes."]}}